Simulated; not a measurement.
{"formula": "Y2HfO5", "space_group": "C2/c", "property": "band gap", "method": {"name": "HSE06, without phonons or spin–orbit coupling, but for the values that name the coupling", "program": "dft"}, "notes": ["The change that spin–orbit coupling makes to the gap is from HSE06 made self-consistent with it.", "Coordinates of k are in the reciprocal axes of the conventional cell."], "caution": "The crystal's structure or ground state is in some doubt; see the notes after the results.", "values": {"band_gap_eV": 6.25, "gap_type": "indirect", "valence_top_at": "zone-boundary point k = (1, 0, 0)", "conduction_bottom_at": "zone-boundary point k = (0.5, 0.5, 0)", "least_direct_gap_eV": 6.36, "least_direct_gap_at": "Γ", "band_gap_with_spin_orbit_eV": 6.24, "least_direct_gap_with_spin_orbit_eV": 6.36}, "structure": {"cell": {"a": 11.781, "b": 5.483, "c": 7.63, "beta": 113.63}, "sites": [["Y", "8f", 0.1397, 0.4939, 0.2527], ["Hf", "4a", 0, 0, 0], ["O", "4e", 0, 0.1773, 0.25], ["O", "8f", 0.0747, 0.3261, 0.9573], ["O", "8f", 0.174, 0.1541, 0.6461]], "relaxed_in": "r²SCAN", "starting_structure": "a calculated one from the Materials Project"}, "ground_state": {"method": "r²SCAN", "program": "dft", "energy_above_hull_meV_per_atom": 65, "band_gap_eV": 5.16, "band_gap_with_spin_orbit_eV": 5.15, "magnetic_order": "none"}, "notes_on_the_results": {"notes": ["The remaining notes are on the crystal's structure and ground state.", "Another structure of this formula, one from the Materials Project in space group Pnma, lies 33 meV per atom below the crystal."], "on_the_method": {"known_error": "In our tests on 19 crystals other than halides to which it gave over 6 eV, HSE06 missed the measured gap, mostly an edge of absorption, by 0.65 eV on average, and was usually too narrow."}}, "run_times": {"this_property": ["HSE06 single point with band energies, 2 runs (16 atoms): 16 s (18 k-points, bands at 2 k-points) and 25 s (30 k-points, bands at 7 k-points) on 16 vCPUs (AMD EPYC).", "HSE06+SOC single point with band energies (16 atoms, 18 k-points, bands at 2 k-points): 1.9 min on 16 vCPUs (AMD EPYC).", "Together these used 42 vCPU-minutes."]}}